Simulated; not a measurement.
{"formula": "MoSe2", "space_group": "P6_3/mmc", "property": "core-level binding energy in X-ray photoemission", "of": {"line": "Mo 3d5/2"}, "method": {"name": "HSE06 without the valence electrons' spin–orbit coupling, with a core electron taken out of one atom in a supercell of 54 atoms, and the valence electrons relaxed (ΔSCF)", "program": "dft", "known_error": "In our tests without moments, this calculation in HSE06 put 15 measured lines of elements past Ti too low by 0.4 to 2.8 eV, so only differences between one element's crystals should be set against measurements."}, "notes": ["The hole leaves the supercell charged. The DFT code adds 0.12 eV for its periodic images, with the electrons' permittivity of 6.8 to 16.0 that it gives in r²SCAN.", "Counted from the valence band's top, an energy tells as much of that top as of the atom's charge, and a spectrum that is counted from the Fermi level would lie higher.", "The energies are the calculation's own, with no measured line to set their scale. In the supercell, the DFT code's search for a lower state of the electrons was off. Satellites, vibrations and surfaces are left out."], "caution": "The crystal's structure or ground state is in some doubt; see the notes after the results.", "structure": {"cell": {"a": 3.305, "c": 13.092}, "sites": [["Mo", "2c", "1/3", "2/3", 0.25], ["Se", "4f", "1/3", "2/3", 0.6234]], "relaxed_in": "r²SCAN+rVV10", "starting_structure": "a calculated one from the Materials Project"}, "values": {"binding_energy_from_the_valence_band_top_eV": 227.34, "counted_from": "the valence band's top"}, "ground_state": {"method": "r²SCAN+rVV10", "program": "dft", "energy_above_hull_meV_per_atom": 0, "magnetic_order": "none"}, "notes_on_the_results": {"notes": ["The same calculation in plain r²SCAN gives 229.02 eV. Part of that difference is the core's own, and alike in all of the element's crystals.", "The remaining notes are on the crystal's structure and ground state.", "At its size, the gap in r²SCAN+rVV10 is typically 20 to 40% too narrow, by our tests, and can be under half the real one."]}, "run_times": {"this_property": ["HSE06 single point (6 atoms, 162 k-points): 10 s on 16 vCPUs (AMD EPYC).", "r²SCAN DFPT permittivity and Born charges with their ground state (6 atoms, 363 k-points, 363-point k-mesh for the density and further k-points of its own for the field's response): 10 s on 16 vCPUs (AMD EPYC).", "pydefect, image-charge correction: 2 s on 4 vCPUs (AMD EPYC).", "HSE06 ΔSCF core-level binding energy from a ground state and a spin-polarised core-hole run (54 atoms, 18 k-points): 44 min on 32 vCPUs (Intel Xeon).", "r²SCAN+rVV10 single point (6 atoms, 162 k-points): 6 s on 4 vCPUs (AMD EPYC).", "r²SCAN single point (6 atoms, 162 k-points): 4 s on 4 vCPUs (AMD EPYC).", "r²SCAN ΔSCF core-level binding energy from a ground state and a spin-polarised core-hole run (54 atoms, 18 k-points): 4.2 min on 16 vCPUs (AMD EPYC).", "Together these used 25 vCPU-hours."]}}